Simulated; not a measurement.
{"formula": "BaPtIn6", "space_group": "P4/mmm", "property": "orbital make-up of the electronic states", "method": {"name": "r²SCAN, with Löwdin's projections of the states", "program": "our DFT code", "known_error": "In our tests on 61 crystals, our DFT code and VASP agreed within 0.05 eV on a centre and 1 point on a share nine times in ten, but another choice of orbitals often changes a share by 10 to 60% of itself, and typically moves a centre by 0.1 eV, or by 0.3 for an early metal's d and 0.7 for a metal's p."}, "notes": ["Our DFT code projects the states on free atoms' orbitals, made orthogonal by Löwdin's method, and our own script averages over energy, so counts and shares are approximate.", "A shell's centre is the mean energy of the middle 80% of its filled states, over all its element's atoms, and its marks are the means around their 10% and 90% points. Its count includes its share of the bonds, so a formally empty shell has one too.", "Energies are from the Fermi level, and states are counted down to −12 eV, or −17 for Ba 5p, In 5s and In 5p. A shell may have gaps between its marks, so its centre is a mean and needn't be a level. Weight in a distant band can pull a mark far out, and the centre too.", "Densities of states are of both spins, and are converged to about 5%, except beside narrow peaks and in dips. Those at the Fermi level are averaged over about 0.1 eV, so beside a steep edge they take in its tail.", "The rest of the states lies in shells that aren't named, such as most elements' outer s, or in no orbital, as between the atoms. Most metals' empty p shells aren't projected on, so their neighbours' counts and shares take in part of that weight.", "The empty d shell of Ba is projected on for the shares, and not for the counts.", "The d shell of Ba is wide enough to take in part of the neighbours' states, so its weight at the Fermi level can be too high.", "These states are calculated without spin–orbit coupling, which would split Ba 5p, In 5p and Pt 5d."], "structure": {"cell": {"a": 4.793, "c": 9.229}, "sites": [["Ba", "1a", 0, 0, 0], ["Pt", "1b", 0, 0, 0.5], ["In", "2h", 0.5, 0.5, 0.1517], ["In", "4i", 0, 0.5, 0.338]], "relaxed_in": "r²SCAN", "starting_structure": "a calculated one from the Open Quantum Materials Database"}, "values": {"filled_shells": {"Ba 5p": {"electrons_per_atom": 5.9, "centre_eV": -14.11, "lower_mark_eV": -14.3, "upper_mark_eV": -13.7}, "Pt 5d": {"electrons_per_atom": 9.0, "centre_eV": -3.36, "lower_mark_eV": -4.8, "upper_mark_eV": -2.0}, "In 5s": {"electrons_per_atom": 1.1, "centre_eV": -5.87, "lower_mark_eV": -8.6, "upper_mark_eV": -2.1}, "In 5p": {"electrons_per_atom": 2.2, "centre_eV": -3.13, "lower_mark_eV": -7.6, "upper_mark_eV": -0.6}}, "states_at_the_fermi_level_per_eV_per_atom": 0.31, "mean_states_per_eV_per_atom_in_ranges_from_the_fermi_level": {"−1.5 to 0 eV": 0.4, "−0.3 to 0 eV": 0.33, "0 to 0.3 eV": 0.32, "0 to 1.5 eV": 0.32}, "shares_at_the_fermi_level_percent": {"In 5p": 65, "Ba 5d": 14, "In 5s": 11, "Pt 5d": 5, "the rest": 5}, "states_at_the_fermi_level_per_eV_per_atom_of_its_element": {"Ba 5d": 0.35, "Pt 5d": 0.13, "In 5s": 0.044, "In 5p": 0.27}}, "ground_state": {"method": "r²SCAN", "program": "our DFT code", "energy_above_hull_meV_per_atom": 18, "magnetic_order": "none"}, "notes_on_the_results": {"notes": ["Within 1.5 eV of the Fermi level the density of states, per eV and atom and averaged over about 0.1 eV, is highest (0.60) at the upper end of that range. Within 1.5 eV of the Fermi level it is lowest (0.22) at +0.80 eV."]}, "run_times": {"this_property": ["Our DFT code, r²SCAN single point with density of states, 2 runs (8 atoms, 256 k-points, 1,372-point k-mesh for the density of states): 17 to 19 s each on 16 vCPUs (AMD EPYC).", "Of these, the runs added for the analysis of the shells (methods run: r²SCAN) used 4.5 vCPU-minutes.", "Of these, the runs added for the analysis of the Fermi level (methods run: r²SCAN) used 5.1 vCPU-minutes.", "A calculation may also rest on runs that weren't added for it."]}}